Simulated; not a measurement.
{"formula": "Ca6HfO8", "space_group": "Fm-3m", "property": "dielectric response", "method": {"name": "r²SCAN perturbation theory, at 0 K", "program": "dft", "known_error": "In our tests against measurements, in r²SCAN, electronic permittivities under 5, in transition metals' compounds, were typically 10% off (4 crystals), and static ones under 20 were 4% off (85, mostly measured at room temperature)."}, "notes": ["The indices and the reflectance, at normal incidence, hold well below the gap and above the vibrations, and the polarisability is by Clausius and Mossotti's relation.", "Tensors have x along a and y in the plane of a and b, and a Born tensor is that of the atom at its site's listed position, with a row for each direction of the field. An element's sites are numbered in the structure's order.", "The listed frequencies are harmonic, at Γ and transverse, with each degenerate set given once. Stability away from Γ wasn't calculated.", "The values leave out spin–orbit coupling.", "The remaining notes are on the crystal's structure and ground state.", "The gap in r²SCAN is typically 20 to 30% too narrow, by our tests."], "structure": {"cell": {"a": 9.529}, "sites": [["Ca", "24d", 0, 0.25, 0.25], ["Hf", "4a", 0, 0, 0], ["O", "8c", 0.25, 0.25, 0.25], ["O", "24e", 0.2202, 0, 0]], "relaxed_in": "r²SCAN", "starting_structure": "a calculated one from the Materials Project"}, "values": {"static_permittivity": 12.4, "electronic_permittivity": 3.39, "ionic_permittivity": 9.04, "refractive_index": 1.84, "principal_refractive_indices": [1.841, 1.841, 1.841], "birefringence": 0.0, "reflectance_below_the_gap": 0.088, "electronic_polarisability_Å3_per_formula_unit": 22.9, "static_permittivity_tensor": [[12.4, 0, 0], [0, 12.4, 0], [0, 0, 12.4]], "electronic_permittivity_tensor": [[3.39, 0, 0], [0, 3.39, 0], [0, 0, 3.39]], "born_charges_e": [{"site": "Ca", "mean": 2.33, "tensor": [[2.37, 0, 0], [0, 2.31, 0.63], [0, 0.63, 2.31]]}, {"site": "Hf", "mean": 4.37}, {"site": "O1", "mean": -2.27}, {"site": "O2", "mean": -2.3, "tensor": [[-2.61, 0, 0], [0, -2.14, 0], [0, 0, -2.14]]}], "infrared_active_frequencies_cm-1": [147, 272, 291, 327, 383, 448], "permittivity_that_each_adds": [0.0, 1.51, 6.0, 0.95, 0.29, 0.28], "other_optical_frequencies_cm-1": [122, 197, 216, 299, 307, 341, 389, 458, 492, 617], "highest_polar_longitudinal_frequency_cm-1": 588}, "ground_state": {"method": "r²SCAN", "program": "dft", "energy_above_hull_meV_per_atom": 12, "magnetic_order": "none"}, "notes_on_the_results": {"notes": ["Of the 9.04 that the ions add to the mean permittivity, 6.00 comes from the vibration at 291 cm⁻¹ (kinetic energy 55% Ca and 45% O), 1.51 from that at 272 cm⁻¹ (86% Ca and 14% O) and 0.95 from that at 327 cm⁻¹ (68% O and 31% Ca). The polar vibrations' mean frequency, weighted by what each adds and taken over inverse squares, is 295 cm⁻¹.", "The lowest optical vibration's kinetic energy is 97% Ca, and the highest one's 100% O.", "The structure's symmetry forbids piezoelectricity."]}, "run_times": {"this_property": ["r²SCAN DFPT Γ-point phonons, permittivity and Born charges with their ground state (15 atoms, 4×4×4 k-mesh, 4×4×4 k-mesh for the density and further k-points of its own for the field's response): 23 s on 16 vCPUs (AMD EPYC)."]}}